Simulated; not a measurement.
{"formula": "Rb3PrSm2Te6", "space_group": "C2/m", "property": "refractive index and optical absorption", "method": {"name": "r²SCAN+rVV10 by independent particles, moved to HSE06's gap, without excitons, local fields, phonons or spin–orbit coupling", "program": "our DFT code", "known_error": "We have no test with 4f electrons held in the core, and in our tests on 54 other crystals with direct gaps over 1.2 eV, it missed the refractive index measured below the gap by 3% on average."}, "notes": ["If p, d or f levels of Te form a band edge, spin–orbit coupling mixes them, which can brighten a weak or forbidden transition, though not one that parity forbids, and can shrink the spread between polarisations. The 4f electrons of Pr and Sm are held in the core, so every transition from or to them is missing, and the real crystal can absorb light below these onsets.", "Spin–orbit coupling, which is left out, may lower the onsets.", "The onsets share the error of HSE06's gap. In our tests on six semiconductors with 4f electrons in the core, HSE06's gap was narrower than the measured one, mostly an edge of absorption, by 0.35 eV on average and by up to 0.6.", "Coordinates of k are in the reciprocal axes of the conventional cell.", "The remaining notes are on the crystal's structure and ground state.", "Pr and Sm are calculated as trivalent, with their 4f electrons held in the core, so those moments and levels are left out. Their PAW files are pslibrary's, regenerated with an added f projector that was set by agreement with VASP.", "Sm's empty 4f level may really lie below the conduction band, and narrow the gap.", "The ground state leaves out spin–orbit coupling, which may narrow its gap.", "The gap in r²SCAN+rVV10 is typically 20 to 30% too narrow, by our tests."], "structure": {"cell": {"a": 7.94, "b": 13.752, "c": 8.852, "beta": 107.4}, "sites": [["Rb", "2a", 0, 0, 0], ["Rb", "4g", 0, 0.3349, 0], ["Pr", "2d", 0, 0.5, 0.5], ["Sm", "4h", 0, 0.1669, 0.5], ["Te", "4i", 0.2306, 0, 0.7065], ["Te", "8j", 0.2382, 0.331, 0.7072]], "relaxed_in": "r²SCAN+rVV10", "starting_structure": "a calculated one from the Alexandria database"}, "values": {"refractive_index_at_long_wavelengths": 2.48, "electronic_permittivity": 6.16, "refractive_index_at_589_nm": 2.81, "refractive_index_at_589_nm_by_polarisation": {"perpendicular to the ab plane": 2.6, "along b": 2.91, "along a": 2.91}, "birefringence_at_long_wavelengths": 0.168, "birefringence_at_589_nm": 0.316, "abbe_number": null, "onset_of_direct_absorption_at_1_per_μm_eV": 2.67, "onset_above_band_gap_eV": 0.77, "onset_of_direct_absorption_at_10_per_μm_eV": 2.8, "direct_absorption_at_589_nm_per_μm": 0, "efficiency_of_an_ideal_solar_cell_0.5_μm_thick_by_direct_absorption_percent": 6.3}, "ground_state": {"method": "r²SCAN+rVV10", "program": "our DFT code", "energy_above_hull_meV_per_atom": 1, "magnetic_order_without_4f_moments": "none"}, "notes_on_the_results": {"notes": ["Every transition is moved up by 0.41 eV, which makes the least direct gap 2.48 eV, as in HSE06. The band gap in HSE06 is 1.91 eV, and without phonons nothing is absorbed between the two.", "The transition across r²SCAN+rVV10's least direct gap, at a point near k = (0, 0.84, 0), is forbidden or nearly so: its Kane energy 2|p|²/m is under 0.01 eV. The first transition at that point whose mean Kane energy is 1 eV or more lies 0.38 eV higher.", "Some polarisation reaches 1 per μm at 2.67 eV, and at 2.77 eV all of them do, a spread of 0.10 eV. The first polarisation lies along a and the last perpendicular to the ab plane, 89° apart.", "Up to 9 eV, the mean ε₂, smoothed by 0.1 eV, has peaks of 11 at 3.1 eV and 8.7 at 5.2 eV.", "The mean index rises by 0.4698 from 656 to 486 nm, for an Abbe number of 3.9, which doesn't count, since the crystal absorbs at or near those wavelengths.", "Sunlight (AM1.5G) offers 16.8 mA/cm² above the band gap of 1.91 eV, of which a film 500 nm thick on a mirror, with no reflection at its front, absorbs 4.3 by direct transitions. With only the radiative loss of a perfect absorber with that gap, a film's efficiency would be 6.3%. With so indirect a gap a real film also absorbs with a phonon's help, as silicon does, and could be far more efficient."]}, "run_times": {"this_property": ["Our DFT code, HSE06 single point with band energies (12 atoms, 3×3×3 k-mesh, bands at 8 k-points): 4.8 min on 16 vCPUs (Intel Xeon).", "Our DFT code, r²SCAN+rVV10 single point with independent-particle optics (12 atoms, 36 k-points, 171 bands, k·p interpolation between the k-points): 2.8 min on 4 vCPUs (Intel Xeon).", "Our DFT code, r²SCAN+rVV10 single point with independent-particle optics (12 atoms, 36 k-points, 1 k-point for the optics, 41 empty bands): 75 s on 4 vCPUs (Intel Xeon).", "Together these used 93 vCPU-minutes."]}}